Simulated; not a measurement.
{"formula": "SrAl2Sn2", "space_group": "P-3m1", "property": "electric field gradients and quadrupole couplings", "method": {"name": "r²SCAN", "program": "dft", "known_error": "In our tests on 74 crystals, 83 quadrupole couplings of various elements lay typically 10% from the measured ones, and within 25% four times in five, though small ones can be far off."}, "notes": ["The gradients are for atoms at rest. Vzz is the tensor's principal value of largest size. A coupling is the size of eQVzz/h, for the isotope's tabulated quadrupole moment Q (Stone, IAEA, INDC(NDS)-0833, 2021).", "Spin–orbit coupling is left out, which can move the gradients at and beside Sn. In our tests it moved some heavy elements' by next to nothing, and Bi's in Bi₂Se₃ by over half."], "caution": "Some of these results are doubtful; see the notes after them.", "structure": {"cell": {"a": 4.532, "c": 7.893}, "sites": [["Sr", "1a", 0, 0, 0], ["Al", "2d", "1/3", "2/3", 0.3749], ["Sn", "2d", "1/3", "2/3", 0.7321]], "relaxed_in": "r²SCAN", "starting_structure": "a calculated one from the Alexandria database"}, "values": {"sites": {"Sr": {"Vzz_1e21_V_per_m2": 0.02}, "Al": {"Vzz_1e21_V_per_m2": 0.24, "asymmetry": 0.0, "Vzz_axis": "along c (towards a neighbouring Sn)", "isotope": "27Al", "quadrupole_coupling_size_MHz": 0.837, "highest_NQR_line_MHz": 0.251}, "Sn": {"Vzz_1e21_V_per_m2": -2.38, "asymmetry": 0.0}}}, "ground_state": {"method": "r²SCAN", "program": "dft", "energy_above_hull_meV_per_atom": 45, "magnetic_order": "none"}, "notes_on_the_results": {"notes": ["By Löwdin's projections, Al's p orbital along the axis of Vzz holds 0.64 electrons, and the two across it 0.63 each on average. These counts move charge from anions to cations, so they compare only between sites with like neighbours, and to about 0.03 electron. In our tests an imbalance of under 0.2 electron followed the gradient poorly.", "At Sr and Sn, a coarser mesh of k-points may change the gradient by up to a quarter, or by 0.04 × 10²¹ V/m² where it is small.", "At Sr the asymmetry comes out as 0.00, and 87Sr's coupling and highest NQR line as 0.171 and 0.029 MHz. Only Vzz is given as a value, and it shows only that the gradient is near zero, since in a metal so small a one may be mostly the k-mesh's noise."]}, "run_times": {"this_property": ["r²SCAN single point with electric field gradients (5 atoms, 3,564 k-points): 5 s on 16 vCPUs (AMD EPYC).", "r²SCAN single point with electric field gradients (5 atoms, 1,536 k-points): 11 s on 4 vCPUs (AMD EPYC).", "r²SCAN single point (5 atoms, 847 k-points): 10 s on 4 vCPUs (AMD EPYC).", "Together these used 2.7 vCPU-minutes."]}}